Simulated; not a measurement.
{"formula": "Zn2GeSiP4", "space_group": "I-4", "property": "point defect", "of": {"defect": "Tb on Zn's site", "site": ["Zn", "2c", 0, 0.5, 0.25]}, "method": {"name": "HSE06 supercell at one k-point, with the atoms held where r²SCAN left them after a search in PBEsol, and corrected for its size, with the 4f electrons of Tb held in the core, as many as Tb³⁺ has", "program": "VASP 6.6.1, with our DFT code for the band gap and the permittivities, and pydefect 0.10.1 for the correction", "known_error": "This sort of defect wasn't checked systematically, but donors' levels deeper than 0.1 eV were 0.3 eV from measured ones on average, and anion vacancies' 0.5 eV; any level at which the 4f shell of Tb gains or loses an electron is missing, and so is any charge that needs one."}, "notes": ["The 4f electrons of Tb are held in the core, so any band edge, level or trapping that they would bring is left out.", "Only the nearest neighbours are listed, so longer bonds may be left out.", "The remaining notes are on the crystal's structure and ground state.", "The gap in r²SCAN is typically 20 to 30% too narrow, by our tests."], "structure": {"cell": {"a": 5.413, "c": 10.595}, "sites": [["Zn", "2a", 0, 0, 0], ["Zn", "2c", 0, 0.5, 0.25], ["Ge", "2b", 0, 0, 0.5], ["Si", "2d", 0, 0.5, 0.75], ["P", "8g", 0.2395, 0.2563, 0.6277]], "relaxed_in": "r²SCAN", "starting_structure": "a calculated one from the Open Quantum Materials Database"}, "values": {"host_band_gap_eV": 1.89, "stable_charges": [1, 0], "transition_levels": [{"charges": "+1/0", "above_valence_band_eV": 1.78, "below_conduction_band_eV": 0.1}]}, "ground_state": {"method": "r²SCAN", "program": "our DFT code", "energy_above_hull_meV_per_atom": 0, "magnetic_order": "none"}, "notes_on_the_results": {"notes": ["Charges from +1 to −3 were calculated, in a supercell of 48 atoms whose images lie 10.1 Å apart. There, at one mean-value k-point, away from Γ, VASP relaxed 18 defect structures with PBEsol, and then, with r²SCAN, the best at each charge that the defect held. A relaxation stops, often at its first step in the second functional, once it is predicted to gain under 4 meV more in the first or 8 meV in the second, and that gain is counted. One that runs out of steps may have up to 50 meV left. The size correction (after Kumagai and Oba) uses a static permittivity of 11.7 to 11.9 by axis. Of two sites it is on the one that is lowest at a charge of +1, by 0.10 eV in PBEsol. Its other charges were started only there, and on another site its levels may differ.", "VASP then ran HSE06 on three of the defect's structures and on the perfect cell, with the atoms held. Those are the states that were stable in r²SCAN or might become so, and the hybrid hasn't tested any other charge. The valence-band top is the perfect cell's highest level, moved by r²SCAN's step from its k-point to the true top, and the gap of 1.9 eV is HSE06's by our DFT code.", "As the Fermi level rises through the gap, the defect's charge goes from +1 to 0. (+1/0) lies 1.78 eV above the valence-band top and 0.10 eV below the conduction-band bottom. No negative state was found to be stable in the gap (though the crossing (0/−1) lies only 0.31 eV inside the conduction band).", "Counting from the valence-band top, the study from r²SCAN's energies, in the same gap, has (+1/0) at 1.70 eV.", "At a charge of +1, it has 4 P at 2.65 Å, where Zn had 4 P at 2.36 Å. At a charge of 0, with one unpaired electron and 43% of the atoms' spin on one Tb, it has 4 P at 2.64 Å, where Zn had 4 P at 2.36 Å."]}, "run_times": {"this_property": ["Our DFT code, r²SCAN single point (8 atoms, 75 k-points): 7 s on 4 vCPUs (AMD EPYC).", "Our DFT code, HSE06 single point with band energies, 2 runs (8 atoms, 5×5×5 k-mesh): 62 s (bands at 1 k-point) and 91 s (bands at 3 k-points) on 16 vCPUs (AMD EPYC).", "Our DFT code, r²SCAN single point with band energies (8 atoms, 128 k-points, bands at 4 k-points): 10 s on 4 vCPUs (AMD EPYC).", "Our DFT code, r²SCAN DFPT Γ-point phonons, permittivity and Born charges with their ground state (8 atoms, 5×5×5 k-mesh, further k-points of its own for the field's response): 27 s on 16 vCPUs (AMD EPYC).", "pydefect, finite-size charge corrections, 23 runs: 2 to 3 s each on 4 vCPUs, summing to 51 s.", "Its runs, timed or not, include those on the perfect crystal, and the semilocal search for the defect's structures."]}}